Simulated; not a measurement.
{"what": "Modifying a surface, as before an etch: H replaced by Cl, on Si₀.₅Ge₀.₅(100)-(2×1), with one H on each dimer atom", "coverage": "4 exchanges in the cell, which is 3.3 per nm², or 1/2 for each (1×1) cell of the unreconstructed face", "series": "The coverage changes, through 1, 2, 4, 6 and 8 in the cell.", "method": "Plane-wave PAW DFT in our DFT code, with a smooth cutoff centred on 570 eV, a Γ-centred 3×3 mesh, a dipole correction, and Gaussian smearing of 0.02 eV, extrapolated to zero. Slabs and gases were relaxed in r²SCAN+rVV10. RPBE, rev-vdW-DF2 and HSE06 are single points on the r²SCAN+rVV10 structures and lattice, and of those only rev-vdW-DF2 has dispersion. The cell keeps the untreated lattice, so a modified layer can be strained. Energies have no zero-point, thermal or spin–orbit terms, and none is a barrier. Each slab's energy had a search for lower electronic states, spin-polarised ones included (a lighter one in HSE06). Each gas is the lowest of a few shapes, in each functional's own lowest spin, which needn't be the measured ground state.", "starting_surface": "Ge₂₈H₂₄Si₂₈, over 122.5 Å². The slab was cut from the bulk crystal, with 7 atomic layers and an H-capped back. The lowest 2 layers and their H are held. The alloy is one random arrangement, with each layer half Ge and every dimer Si–Ge, whereas Ge gathers at a real face.", "search": "Basin hopping with short anneals, on the learned potentials PET-MAD-XS and PET-MAD-S (1.6), which have no spin, tried 4,977 structures, with the added atoms on the surface, in its bonds and beneath it. The lowest structures from other starting surfaces and with other added elements were also tried here, first on a learned potential. The surface's own atoms could move, but none was added or lost beyond the exchange, which fixes only the net composition. A structure didn't count if a molecule had come off (but for a hydride that hydrogen bonds hold), if two like added atoms had bonded, if one lay among the held atoms, or if it stood over 6 Å above the starting top. Nor did a plain overlayer beneath which Si and Ge had changed places, though in r²SCAN+rVV10 two such exchanges together lowered the bare face's mean reaction energies with H, F, Cl and Br by 1 to 14% (0.06 to 0.77 eV a cell). DFT calculated 16 of them and relaxed 6, with PET-MAD-S choosing the optimiser's steps. The lowest in this cell needn't be the real surface's form, nor one that it can reach.", "known_errors": "This kind's check against measurements passed for structures, and missed for energies and levels. In r²SCAN+rVV10, 25 bond lengths of adatoms on metals, Si and Ge were off by a mean 1.3% (0.03 Å), and the commonest site was right in all 30 layers, though for I on Ni(100) the lowest structure was a rebuilt one, and not the measured overlayer. It overbound H, O, Cl and I on metals by a mean 12% of the bond to the free atom (0.41 eV in 14 cases, against a mark of 8%), and by 28% in the four with a halogen. On those 14, rev-vdW-DF2 erred by 12% and RPBE by 5%. They take the lowest calculated coverage, which can be below the measured one. In r²SCAN+rVV10, eight changes of a work function, ionisation energy or electron affinity were off by a mean 38% (0.51 eV, against a mark of 25%), and 11 of 12 measured signs were right. The largest error was 87% (2.6 eV), for O on diamond, where the search found a rebuilt layer that the real surface needn't have. No binding energy was checked on a semiconductor. Against nine measured enthalpies of reactions among main-group gases, the bare electronic energies were off by a mean 2% (0.16 eV) in r²SCAN+rVV10, 8% in RPBE, 5% in rev-vdW-DF2 and 2% in HSE06. Against four of tungsten's fluorides, which also lack spin–orbit coupling, r²SCAN+rVV10 overbound by a mean 7% (0.9 eV). Removal energies haven't been checked against measurements, and aren't etch rates. They can jump by several eV between coverages, with how well the hole heals. Of about 1,600 whose remaining atoms another calculation also reached, a fifth were over 10% lower with the rest in its lowest known form. RPBE's removal energies can be far below the others'. In one test each on Si, TiN and HfO₂, relaxing the slabs in RPBE at its own volume raised them by 1, 5 and 19% (up to 0.65 eV), which closed under a fifth of that difference. A second search, twice as hard and from another seed, ended over 0.05 eV a cell above or below the first in 3 of 78 plain overlayers, and in 33 of 76 rebuilt layers. Those 33 differed by a median 3% of the mean reaction energy (0.04 eV), and four by over 10%. On the same structures and one k-point, VASP differed from our DFT code by a mean 0.7% in both 173 reaction energies (0.01 eV) and 100 removal energies (0.03 eV).", "lowest_structure_in_r²SCAN+rVV10": "The added atoms lie on the surface, and break none of its back bonds.", "reaction_energies_eV (negative is downhill)": [{"reaction": "H(surface) + HCl(g) → Cl(surface) + H₂(g)", "mean_from_the_starting_surface": {"r²SCAN+rVV10": -0.85, "RPBE": -0.66, "rev-vdW-DF2": -0.85, "HSE06": -0.66}, "methods_on_its_sign": "they agree", "mean_from_2_to_4_in_the_cell": {"r²SCAN+rVV10": -0.84, "RPBE": -0.65, "rev-vdW-DF2": -0.85, "HSE06": -0.64}}, {"reaction": "H(surface) + 1/2 Cl₂(g) → Cl(surface) + 1/2 H₂(g)", "mean_from_the_starting_surface": {"r²SCAN+rVV10": -1.81, "RPBE": -1.56, "rev-vdW-DF2": -1.71, "HSE06": -1.64}, "methods_on_its_sign": "they agree"}], "taking_off_an_atom": {"about": "The energy to take one atom of the surface into the gas, alone or with ligands from within 5 Å. PET-MAD-S ranked up to 12 unlike atoms that have enough within that reach, mostly with only their own and the nearest others, and DFT relaxed what the easiest of those left behind. That had no further search, so each value is an upper bound on its reaction's energy in this cell. A lone atom was taken from a modified site. Bonds and moves are net changes, since a like atom can drop into the hole. Only these products were tried.", "from_this_surface": [{"leaves_as": "SiCl(g)", "its_unpaired_electrons_in_r²SCAN+rVV10": 1, "energy_eV": {"r²SCAN+rVV10": 5.77, "RPBE": 4.53, "rev-vdW-DF2": 5.14, "HSE06": 5.53}, "methods_on_the_sign": "they agree", "bonds_cut": {"Ge–Si": 3}, "its_ligands": "It had 1 of its 1 ligand already.", "atoms_tried": 8, "largest_move_of_the_rest_Å": 1.04}, {"leaves_as": "GeCl₄(g)", "its_unpaired_electrons_in_r²SCAN+rVV10": 0, "energy_eV": {"r²SCAN+rVV10": 8.05, "RPBE": 6.62, "rev-vdW-DF2": 7.5, "HSE06": 7.61}, "methods_on_the_sign": "they agree", "bonds_cut": {"Ge–Si": 2, "Ge–Ge": 1, "Ge–H": 1, "Si–Cl": 4}, "net_bonds_gained_by_the_rest": {"Si–H": 1}, "its_ligands": "It had none of its 4 ligands, and took 4 from other atoms.", "atoms_tried": 3, "largest_move_of_the_rest_Å": 1.99, "with_the_rest_in_its_lowest_known_form": {"about": "Another calculation reached a lower structure of the remaining atoms, from another starting surface on the same held atoms. Getting there from this one may take several hops, which weren't calculated.", "energy_eV": {"r²SCAN+rVV10": 6.29, "RPBE": 4.41, "rev-vdW-DF2": 5.38, "HSE06": 5.81}}}], "from_the_starting_surface": [{"leaves_as": "SiH(g)", "its_unpaired_electrons_in_r²SCAN+rVV10": 1, "energy_eV": {"r²SCAN+rVV10": 6.18, "RPBE": 5.19, "rev-vdW-DF2": 5.57, "HSE06": 5.98}, "methods_on_the_sign": "they agree", "bonds_cut": {"Ge–Si": 2, "Si–Si": 1, "Si–H": 1, "Ge–H": 1}, "net_bonds_gained_by_the_rest": {"Si–H": 1}, "its_ligands": "It had 1 of its 1 ligand, but by the net change it left 1 of those behind, and took 1 from other atoms.", "atoms_tried": 10, "largest_move_of_the_rest_Å": 1.93}, {"leaves_as": "GeH(g)", "its_unpaired_electrons_in_r²SCAN+rVV10": 1, "energy_eV": {"r²SCAN+rVV10": 5.93, "RPBE": 4.78, "rev-vdW-DF2": 5.34, "HSE06": 5.79}, "methods_on_the_sign": "they agree", "bonds_cut": {"Ge–Ge": 2, "Ge–Si": 1}, "its_ligands": "It had 1 of its 1 ligand already.", "atoms_tried": 10, "largest_move_of_the_rest_Å": 1.14, "with_the_rest_in_its_lowest_known_form": {"about": "Another calculation reached a lower structure of the remaining atoms, from another starting surface on the same held atoms. Getting there from this one may take several hops, which weren't calculated.", "energy_eV": {"r²SCAN+rVV10": 5.74, "RPBE": 4.57, "rev-vdW-DF2": 5.11, "HSE06": 5.59}}}]}, "the_modified_layer": {"about": "All in r²SCAN+rVV10, as means over each group. For the surface's own atoms, two numbers are the values before and after the modification. Bonds are judged by distance. A back bond joins two of the starting surface's atoms, other than H and terminal groups, and counts as broken once it's 25% longer or another atom has gone into it. ICOHP (more negative for a stronger covalent bond, and not a bond energy) and the bond order ICOBI come from our DFT code's own, still provisional projection, and compare only between bonds of the same elements. Bader's charges are left out where their basins are in doubt. Löwdin's depend on the projection, and show only trends.", "added_atoms": [{"atoms": "4 Cl, bonded to 1 Si", "height_over_those_Å": 1.92, "Bader_charge_e": -0.78, "Löwdin_charge_e": -0.23, "Cl–Si": {"length_Å": 2.075, "ICOHP_eV": -7.03, "ICOBI": 0.89}}], "lowest_and_highest_added_atom_over_the_starting_top_Å": [0.37, 0.44], "mean_distance_to_the_nearest_like_added_atom_Å": {"Cl": 5.29}, "the_surface's_atoms": [{"atoms": "4 Si, bonded to 1 Cl of the added atoms", "rise_Å": -0.02, "Bader_charge_e": [0.86, 0.85], "change_of_Löwdin_charge_e": 0.22, "back_bonds_an_atom": {"before": 3.0, "kept": 3.0}, "kept_back_bonds": {"to": "Ge, Si", "length_Å": [2.398, 2.4], "ICOHP_eV": [-5.32, -5.29], "ICOBI": [0.924, 0.885]}}], "broken_back_bonds_in_the_cell": 0}, "levels_eV": {"about": "The edges are the highest filled and lowest empty levels on the mesh, from the vacuum over the top face. The whole slab's are often states of its untreated back. They are a thin slab's, which may be surface states, and aren't the bulk's ionisation energy or electron affinity.", "edges": {"r²SCAN+rVV10": {"before": {"whole_slab": [-5.04, -3.58]}, "after": {"whole_slab": [-5.68, -4.29]}}, "HSE06": {"before": {"whole_slab": [-5.24, -3.4]}, "after": {"whole_slab": [-5.93, -4.15]}}}, "rise_of_the_vacuum_level_over_the_held_atoms'_potential": {"r²SCAN+rVV10": 0.65, "RPBE": 0.62, "rev-vdW-DF2": 0.62, "HSE06": 0.7}}, "other_structures": {"others_that_r²SCAN+rVV10_relaxed_to_within_0.01_to_0.2_eV_a_cell": 0, "some_with_other_sites_or_bonds (which needn't be the next lowest)": [{"r²SCAN+rVV10_energy_above_this_one_eV_a_cell": 0.38, "added_atoms": "2 Cl bonded to 1 Ge; 2 Cl bonded to 1 Si. Broken bonds of the surface's own: 0."}, {"r²SCAN+rVV10_energy_above_this_one_eV_a_cell": 0.82, "added_atoms": "4 Cl bonded to 1 Si. Broken bonds of the surface's own: 1."}]}, "structure": {"about": "Relaxed in r²SCAN+rVV10, in Cartesian Å, and without its 53 deepest atoms.", "cell": [[11.067, 0.0, 0.0], [0.0, 11.067, 0.0], [0.0, 0.0, 30.0]], "added": ["Cl 11.02 5.48 13.05", "Cl 5.56 5.68 13.02", "Cl 5.51 10.92 13.01", "Cl 11.05 0.13 12.97"], "others": ["H 8.17 3.00 12.62", "H 2.84 2.51 12.60", "H 2.65 8.55 12.59", "H 8.38 8.14 12.57", "Ge 7.78 3.32 11.18", "Ge 3.25 2.18 11.16", "Ge 2.27 8.88 11.14", "Ge 8.79 7.79 11.14", "Si 10.52 6.05 11.12", "Si 6.06 5.07 11.10", "Si 4.99 0.46 11.09", "Si 0.51 10.59 11.05", "Ge 4.21 4.07 9.95", "Ge 6.84 1.44 9.94", "Ge 1.30 6.99 9.93", "Si 9.77 9.60 9.91", "Ge 9.63 4.23 9.86", "Si 6.99 6.85 9.85", "Si 4.08 9.76 9.84", "Si 1.46 1.30 9.82", "Si 5.54 8.31 8.64", "Ge 8.34 11.06 8.63", "Ge 2.73 5.49 8.61"]}, "run_times": ["r²SCAN+rVV10 relaxation of the starting surface in our DFT code, with other functionals' single points (80 atoms): 508 s on 16 vCPUs (AMD EPYC).", "r²SCAN+rVV10 relaxations of a gas in our DFT code, with other functionals' single points, 7 runs (2 to 5 atoms): 29 to 682 s each on 8 vCPUs (AMD EPYC).", "relaxations with the treatment undone, on the learned potential PET-MAD-S (1.6): 144 s on 16 vCPUs (AMD EPYC).", "r²SCAN+rVV10 relaxations of the surfaces that products leave behind, in our DFT code, with other functionals' single points, 3 runs (75 to 78 atoms): 1,415 to 7,665 s each on 16 vCPUs (AMD EPYC, Intel Xeon).", "HSE06 single points in our DFT code, from r²SCAN+rVV10's states, 2 runs (80 atoms): 84 to 94 s each on one H200.", "HSE06 single points in our DFT code, from r²SCAN+rVV10's states (78 atoms): 52 s on one H100.", "basin hopping on the learned potentials PET-MAD-XS and PET-MAD-S (1.6), 2 runs (80 atoms): 888 to 1,001 s each on 16 vCPUs (AMD EPYC).", "r²SCAN+rVV10 relaxations of a coverage's candidates in our DFT code, with other functionals' single points (80 atoms): 2,462 s on 16 vCPUs (AMD EPYC).", "relaxations with a learned potential, and not DFT (80 atoms): 1 s on one shared H100.", "a look for atoms to remove, on the learned potential PET-MAD-S (1.6): 50 s on 16 vCPUs (AMD EPYC 9755)."]}